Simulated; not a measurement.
{"material": "amorphous Si₁O₁.₂₂N₀.₅₂ on monolayer MoS₂", "family": "amorphous insulators on monolayer channels", "design": {"channel": "MoS2", "host": "Si", "guest": null, "share": 0.3, "nitrogen": 0.3}, "what": "one periodic stack of amorphous Si₁O₁.₂₂N₀.₅₂ and monolayer MoS₂, with two interfaces", "formula": "Mo12H8N26O61S24Si48", "method": "A stack is periodic, with one perfect trigonal prismatic sheet of 12 formula units between the two faces of a film of the insulator. The film was melted and quenched alone by the learned potential PET-MAD, with every mass set to 25 u, and four hydrogens on each face, which extra anions balance (two H₂O in an oxide). Restraints kept it within 21 Å, the anions apart, and each hydrogen on an anion near its face. That potential, with D3's dispersion, laid the sheet on the film and set the stack's height. Then r²SCAN+rVV10 relaxed its atoms for up to about eight steps at Γ, and r²SCAN at one other k-point lined up the sheet and the film's middle by the potentials at their atoms. The insulator's edges are medians over 6 cells of the glass alone, which PET-MAD quenched and r²SCAN relaxed. They are from PBE0 with 1/ε∞ of exact exchange, in one snapshot of PET-MAD's zero-point and 300 K vibrations. The sheet is cut from the 2H crystal, as r²SCAN+rVV10 relaxes that. Its edges are the free sheet's in HSE06, each moved as spin–orbit coupling moves r²SCAN's. The code is our DFT code, but for the crystal, the spin–orbit shifts and the glass's ε∞, which are VASP's. VASP is version 6.6.1, in our patched build r9 for the channel, and its unpatched build for the permittivity. Stacks and cells of the glass are tested by their structures, with limits of our own, and those that fail are left out of the means. A stack fails if its film flew apart in the melt, if its film is polarised, if it holds a molecule of N₂, or if it partly crystallised. A cell of the glass fails for either of the last two reasons, and also counts as partly crystallised if neighbouring cations' bond-order vectors q₆ overlap by over 0.5 on average. One with a bond between two anions is also run in r²SCAN on 2×2×2 k-points, and fails unless it has a gap of at least 0.5 eV there. Any that fail several tests are counted under only one. The method's own check against measurements was made without these tests. A film counts as polarised if its ions' formal charges, such as −2 for O, add up to a dipole of over 15 e Å, or if its potential varies by over 1 eV with depth. That potential is r²SCAN's at the atoms, less the bulk glass's, averaged over each of six layers 3 Å deep, and without the part that the two surfaces share in the median of this design's films. In 1 of the 6 cells of the glass that count, the conduction edge passes over a different number of empty levels in the snapshot than at rest, so its shift with the vibrations is partly a change of level.", "check_against_measurements": {"summary": "This method failed its check, against 20 barriers for holes by photoemission on MoS₂ and WS₂ of one or more layers. A change of insulator was 1.31 eV off (root mean square), where 0.5 was allowed and predicting no change gives 1.28. The values were 1.0 eV off, and the worst, one each of TiO₂ and ZnO, 2.5 eV. Three changes of channel on silica were 0.95 eV off, against 0.57. Six conduction edges by internal photoemission were from 0.4 eV too low to 1.4 eV too high. These figures are from before hydrogen was tethered to the anions in the melt. The channel's gap, which the barrier for electrons subtracts, is unchecked, as are the density, the permittivity and the bonds.", "properties": {}}, "caveats": ["A stack has a gap if r²SCAN gives it over 0.3 eV at its one k-point. The others are averaged in, and the mean is unsound if they are the majority.", "By our own rule, a cell is partly crystallised if its cations' strongest Bragg peak is over half a perfect crystal's. Glassy ones have 0.15 to 0.4 of it, and some lie between.", "The hybrid's gaps of these glasses can miss those of real films by about 2 eV either way. Silica's is 9.9 eV against a measured 8.9 (Afanas'ev and Stesmans, 2000).", "The quick quench leaves defects in some films, such as molecules of water, or silicon with under four anions."], "caution": "Some of these results are doubtful; see the notes after them.", "against_photoemission": "This very pair wasn't compared. In the check's SiO₂ on monolayer MoS₂, the insulator's conduction edge over the channel's valence edge is 1.41 eV above one group's measured value. In the check's SiO₂ on multilayer MoS₂, the insulator's conduction edge over the channel's valence edge is 0.97 eV above one group's measured value. Nitrogen moves the valence edge, and this design may miss by another amount.", "this_stack": {"electron_barrier_ev": 3.077, "hole_barrier_ev": 1.408, "r2scan_gap_at_one_k_point_ev": 2.131}, "mean_of_all_stacks": {"electron_barrier_ev": 3.136, "hole_barrier_ev": 1.351, "percent_with_a_gap": 66.667}, "stacks_in_the_mean": "3 of 16", "partly_crystallised": false, "strongest_bragg_peak_of_the_cations": 0.178, "closest_pair_across_without_hydrogen": {"atoms": "S–O", "angstrom": 3.05}, "hydrogens_on_no_anion": 0, "oxygens_with_two_or_more_hydrogens": 0, "silicons_with_under_four_anions": 5, "quench_ps": 13.8, "structure_from_learned_potential": {"lattice_angstrom": [[11.0, 0.0, 0.0], [-5.5, 9.526, 0.0], [0.0, 0.0, 27.361]], "sites_fractional": [["Mo", 0.1782, 0.6783, 0.0536], ["S", 0.8441, 0.345, 0.9959], ["S", 0.8465, 0.3469, 0.1095], ["Mo", 0.3455, 0.0129, 0.0537], ["S", 0.0125, 0.6788, 0.9961], ["S", 0.0104, 0.6787, 0.1097], ["Mo", 0.1782, 0.1785, 0.0525], ["S", 0.8445, 0.8446, 0.9961], ["S", 0.8457, 0.8456, 0.1099], ["Mo", 0.3447, 0.5113, 0.0535], ["S", 0.011, 0.1778, 0.9957], ["S", 0.0113, 0.1803, 0.1084], ["Mo", 0.5122, 0.845, 0.0545], ["S", 0.1796, 0.5126, 0.9963], ["S", 0.1771, 0.5104, 0.11], ["Mo", 0.5116, 0.3458, 0.0532], ["S", 0.1794, 0.0117, 0.9963], ["S", 0.1779, 0.0115, 0.1092], ["Mo", 0.6789, 0.6787, 0.0533], ["S", 0.3457, 0.3462, 0.9962], ["S", 0.3442, 0.3446, 0.1099], ["Mo", 0.8452, 0.0112, 0.0529], ["S", 0.5115, 0.6789, 0.997], ["S", 0.5119, 0.6774, 0.1107], ["Mo", 0.6784, 0.1791, 0.0535], ["S", 0.3476, 0.8472, 0.9981], ["S", 0.3444, 0.8457, 0.111], ["Mo", 0.8451, 0.5121, 0.0527], ["S", 0.5114, 0.179, 0.9966], ["S", 0.5117, 0.1802, 0.1102], ["Mo", 0.0112, 0.8451, 0.0527], ["S", 0.6781, 0.5123, 0.9963], ["S", 0.6792, 0.5122, 0.1099], ["Mo", 0.0116, 0.3456, 0.0523], ["S", 0.6771, 0.0109, 0.9969], ["S", 0.6801, 0.0132, 0.1106], ["O", 0.2789, 0.7493, 0.7269], ["Si", 0.0037, 0.5775, 0.2802], ["O", 0.0508, 0.6451, 0.2267], ["O", 0.25, 0.7418, 0.9011], ["Si", 0.1054, 0.6119, 0.5492], ["O", 0.608, 0.0279, 0.5395], ["Si", 0.3179, 0.4445, 0.7173], ["N", 0.5425, 0.7777, 0.7471], ["O", 0.0892, 0.1387, 0.5463], ["Si", 0.8369, 0.1977, 0.7613], ["O", 0.7552, 0.0938, 0.2733], ["O", 0.9648, 0.9068, 0.597], ["O", 0.2028, 0.7271, 0.5063], ["O", 0.0471, 0.9466, 0.3653], ["Si", 0.6075, 0.6611, 0.7475], ["Si", 0.0879, 0.3683, 0.4976], ["Si", 0.9059, 0.0722, 0.4441], ["O", 0.6743, 0.9668, 0.6701], ["Si", 0.5174, 0.6523, 0.5487], ["Si", 0.2206, 0.7208, 0.8433], ["N", 0.171, 0.333, 0.8508], ["Si", 0.7399, 0.9533, 0.2993], ["Si", 0.5521, 0.6302, 0.3052], ["Si", 0.6811, 0.9508, 0.5101], ["O", 0.9562, 0.8553, 0.7866], ["O", 0.0182, 0.6853, 0.5732], ["O", 0.82, 0.9863, 0.5403], ["O", 0.5922, 0.1997, 0.3052], ["Si", 0.6594, 0.0335, 0.3972], ["O", 0.2966, 0.9428, 0.4442], ["Si", 0.453, 0.1167, 0.7425], ["O", 0.4927, 0.9938, 0.7474], ["O", 0.9694, 0.1293, 0.3901], ["Si", 0.6231, 0.5405, 0.3991], ["Si", 0.6954, 0.9022, 0.7201], ["Si", 0.0128, 0.8207, 0.8359], ["Si", 0.613, 0.2604, 0.3614], ["Si", 0.9304, 0.8395, 0.7278], ["O", 0.1102, 0.5173, 0.2975], ["O", 0.1404, 0.1297, 0.786], ["N", 0.4744, 0.4229, 0.4289], ["O", 0.5929, 0.6425, 0.3636], ["O", 0.7982, 0.227, 0.702], ["O", 0.2376, 0.2154, 0.3837], ["O", 0.2717, 0.4007, 0.5958], ["Si", 0.1949, 0.5809, 0.719], ["N", 0.4991, 0.5043, 0.7198], ["N", 0.9964, 0.2767, 0.7867], ["O", 0.8768, 0.6745, 0.8544], ["O", 0.0705, 0.9327, 0.8798], ["Si", 0.3038, 0.5579, 0.6151], ["O", 0.3352, 0.2048, 0.5717], ["Si", 0.0873, 0.1121, 0.3612], ["O", 0.7899, 0.0343, 0.7566], ["O", 0.9224, 0.9359, 0.4534], ["O", 0.106, 0.9284, 0.2757], ["O", 0.4895, 0.9435, 0.3897], ["O", 0.9552, 0.7132, 0.7095], ["N", 0.4705, 0.6773, 0.6013], ["Si", 0.2195, 0.1172, 0.5286], ["N", 0.9672, 0.6774, 0.3223], ["Si", 0.6372, 0.1366, 0.2597], ["O", 0.0423, 0.9919, 0.7047], ["Si", 0.4696, 0.8242, 0.2517], ["Si", 0.8927, 0.5486, 0.7195], ["O", 0.6667, 0.416, 0.8486], ["Si", 0.3838, 0.4013, 0.4824], ["O", 0.6799, 0.2382, 0.213], ["O", 0.0934, 0.1535, 0.3042], ["O", 0.1403, 0.7966, 0.8211], ["N", 0.9298, 0.1349, 0.6246], ["N", 0.5905, 0.8003, 0.2809], ["N", 0.7594, 0.7892, 0.7174], ["O", 0.2867, 0.0452, 0.7352], ["Si", 0.9983, 0.8172, 0.5576], ["N", 0.7818, 0.4886, 0.7697], ["Si", 0.6993, 0.2887, 0.6706], ["Si", 0.7492, 0.5686, 0.82], ["Si", 0.8862, 0.7741, 0.4618], ["Si", 0.1856, 0.1135, 0.7307], ["N", 0.0477, 0.071, 0.2074], ["N", 0.3054, 0.218, 0.4783], ["Si", 0.1728, 0.8416, 0.4804], ["Si", 0.1389, 0.4302, 0.8099], ["Si", 0.6696, 0.329, 0.8004], ["O", 0.9906, 0.2161, 0.4755], ["N", 0.6969, 0.1944, 0.6205], ["O", 0.6045, 0.2776, 0.5356], ["N", 0.7284, 0.0161, 0.4514], ["N", 0.3796, 0.5214, 0.2976], ["Si", 0.3994, 0.3699, 0.584], ["Si", 0.4685, 0.3536, 0.6877], ["Si", 0.031, 0.0221, 0.2658], ["O", 0.7072, 0.1991, 0.3872], ["Si", 0.2702, 0.5682, 0.2784], ["O", 0.8333, 0.4595, 0.2788], ["O", 0.6509, 0.6314, 0.802], ["O", 0.5022, 0.3989, 0.6305], ["O", 0.1981, 0.6091, 0.5949], ["N", 0.2517, 0.5024, 0.763], ["O", 0.7508, 0.6525, 0.4338], ["O", 0.7991, 0.4565, 0.6724], ["Si", 0.6369, 0.1761, 0.562], ["O", 0.8631, 0.7481, 0.5202], ["O", 0.027, 0.5232, 0.7223], ["O", 0.1174, 0.5538, 0.8321], ["N", 0.0221, 0.4512, 0.5241], ["N", 0.4491, 0.1662, 0.3894], ["N", 0.1512, 0.9384, 0.5255], ["Si", 0.0583, 0.1833, 0.8202], ["Si", 0.95, 0.0454, 0.5806], ["N", 0.2624, 0.523, 0.6752], ["O", 0.0264, 0.7649, 0.4485], ["Si", 0.4207, 0.8251, 0.7602], ["N", 0.4816, 0.4863, 0.5332], ["Si", 0.7878, 0.1173, 0.6467], ["Si", 0.7822, 0.5512, 0.3135], ["N", 0.5405, 0.2437, 0.6968], ["O", 0.8668, 0.9299, 0.2835], ["O", 0.2512, 0.4342, 0.4819], ["Si", 0.3671, 0.2431, 0.4184], ["O", 0.6799, 0.5989, 0.2853], ["O", 0.3728, 0.7909, 0.817], ["N", 0.6801, 0.4438, 0.3624], ["O", 0.2469, 0.8912, 0.349], ["N", 0.3142, 0.6984, 0.2385], ["O", 0.5854, 0.7771, 0.5087], ["O", 0.5035, 0.9821, 0.2434], ["O", 0.7387, 0.2299, 0.7966], ["O", 0.935, 0.0598, 0.8537], ["Si", 0.0892, 0.8547, 0.3295], ["O", 0.7195, 0.9696, 0.3566], ["Si", 0.3659, 0.983, 0.3907], ["O", 0.5043, 0.2199, 0.7899], ["N", 0.2886, 0.2752, 0.7043], ["H", 0.1207, 0.0663, 0.1865], ["H", 0.1519, 0.6841, 0.2205], ["H", 0.7352, 0.3366, 0.2216], ["H", 0.0363, 0.1531, 0.1979], ["H", 0.8859, 0.0931, 0.8739], ["H", 0.2583, 0.3566, 0.8697], ["H", 0.0123, 0.9735, 0.8871], ["H", 0.1707, 0.7085, 0.9228]]}, "structure_after_r2scan": {"lattice_angstrom": [[11.0, 0.0, 0.0], [-5.5, 9.526, 0.0], [0.0, 0.0, 27.361]], "sites_fractional": [["Mo", 0.2183, 0.74, 0.0505], ["S", 0.8844, 0.4063, 0.9931], ["S", 0.8838, 0.4065, 0.1075], ["Mo", 0.3852, 0.0735, 0.0502], ["S", 0.0511, 0.7396, 0.9935], ["S", 0.0507, 0.7403, 0.1072], ["Mo", 0.2179, 0.2399, 0.05], ["S", 0.8841, 0.9064, 0.9926], ["S", 0.8833, 0.905, 0.1067], ["Mo", 0.384, 0.5728, 0.0505], ["S", 0.0508, 0.2401, 0.9931], ["S", 0.0508, 0.2398, 0.107], ["Mo", 0.5513, 0.9064, 0.0505], ["S", 0.2174, 0.5723, 0.9937], ["S", 0.2175, 0.5731, 0.1077], ["Mo", 0.551, 0.4063, 0.0499], ["S", 0.2184, 0.0735, 0.9929], ["S", 0.2183, 0.073, 0.1066], ["Mo", 0.7174, 0.7392, 0.0497], ["S", 0.3841, 0.4067, 0.993], ["S", 0.3845, 0.406, 0.1072], ["Mo", 0.8841, 0.0726, 0.05], ["S", 0.5501, 0.7395, 0.9931], ["S", 0.5515, 0.7395, 0.1074], ["Mo", 0.7177, 0.2399, 0.0503], ["S", 0.3856, 0.9072, 0.9937], ["S", 0.3849, 0.9069, 0.1077], ["Mo", 0.884, 0.5727, 0.0502], ["S", 0.5514, 0.2396, 0.9929], ["S", 0.5511, 0.2403, 0.1071], ["Mo", 0.0508, 0.9066, 0.0498], ["S", 0.7177, 0.5726, 0.9928], ["S", 0.7174, 0.5729, 0.1071], ["Mo", 0.0507, 0.4066, 0.0504], ["S", 0.7174, 0.0729, 0.9931], ["S", 0.7182, 0.0732, 0.1074], ["O", 0.2677, 0.7315, 0.7281], ["Si", 0.9907, 0.5609, 0.2801], ["O", 0.0354, 0.6238, 0.2258], ["O", 0.2403, 0.7438, 0.9015], ["Si", 0.0969, 0.5968, 0.5496], ["O", 0.5978, 0.0099, 0.5407], ["Si", 0.3066, 0.427, 0.7181], ["N", 0.5325, 0.7624, 0.7479], ["O", 0.0798, 0.1226, 0.548], ["Si", 0.8275, 0.1822, 0.7628], ["O", 0.7462, 0.0795, 0.2733], ["O", 0.9539, 0.8895, 0.5979], ["O", 0.1936, 0.7118, 0.5065], ["O", 0.0345, 0.93, 0.3654], ["Si", 0.597, 0.6456, 0.7479], ["Si", 0.0786, 0.354, 0.4985], ["Si", 0.8974, 0.0574, 0.4452], ["O", 0.6623, 0.9514, 0.6714], ["Si", 0.5099, 0.6373, 0.5499], ["Si", 0.2111, 0.7066, 0.8443], ["N", 0.1644, 0.3133, 0.8521], ["Si", 0.7298, 0.9389, 0.2997], ["Si", 0.5403, 0.6156, 0.3061], ["Si", 0.6728, 0.9353, 0.511], ["O", 0.9438, 0.8381, 0.7868], ["O", 0.01, 0.6706, 0.5737], ["O", 0.8116, 0.9721, 0.5412], ["O", 0.5846, 0.1867, 0.3061], ["Si", 0.6511, 0.0198, 0.3978], ["O", 0.2865, 0.9273, 0.4444], ["Si", 0.4427, 0.0999, 0.7435], ["O", 0.4823, 0.9773, 0.7486], ["O", 0.9608, 0.1152, 0.3912], ["Si", 0.6124, 0.5261, 0.3997], ["Si", 0.6853, 0.8867, 0.7211], ["Si", 0.0019, 0.8008, 0.835], ["Si", 0.6046, 0.2467, 0.3624], ["Si", 0.9197, 0.8229, 0.7279], ["O", 0.0951, 0.4985, 0.2975], ["O", 0.1289, 0.1114, 0.7863], ["N", 0.4642, 0.4078, 0.4298], ["O", 0.5802, 0.6269, 0.3645], ["O", 0.7895, 0.2119, 0.7033], ["O", 0.228, 0.1978, 0.3838], ["O", 0.2637, 0.3853, 0.5973], ["Si", 0.1836, 0.563, 0.7202], ["N", 0.488, 0.4878, 0.7206], ["N", 0.9851, 0.2594, 0.7901], ["O", 0.8646, 0.6586, 0.8553], ["O", 0.0705, 0.9126, 0.879], ["Si", 0.2952, 0.5428, 0.6161], ["O", 0.3258, 0.189, 0.5725], ["Si", 0.0765, 0.0961, 0.3617], ["O", 0.7815, 0.019, 0.7574], ["O", 0.9148, 0.9217, 0.4546], ["O", 0.0981, 0.9164, 0.276], ["O", 0.481, 0.9294, 0.3895], ["O", 0.9449, 0.6966, 0.71], ["N", 0.4621, 0.6624, 0.6022], ["Si", 0.2093, 0.1015, 0.5295], ["N", 0.9575, 0.6635, 0.3219], ["Si", 0.6285, 0.1233, 0.2605], ["O", 0.0324, 0.9749, 0.7049], ["Si", 0.4561, 0.8109, 0.2548], ["Si", 0.8825, 0.5323, 0.7204], ["O", 0.6549, 0.3998, 0.8492], ["Si", 0.374, 0.3858, 0.4834], ["O", 0.671, 0.2237, 0.2134], ["O", 0.0809, 0.1374, 0.3048], ["O", 0.1227, 0.7686, 0.8179], ["N", 0.9202, 0.1174, 0.6267], ["N", 0.5782, 0.7863, 0.2828], ["N", 0.7489, 0.7735, 0.7178], ["O", 0.2765, 0.028, 0.736], ["Si", 0.988, 0.8011, 0.5582], ["N", 0.771, 0.4727, 0.7705], ["Si", 0.6899, 0.2729, 0.6715], ["Si", 0.7374, 0.5524, 0.8207], ["Si", 0.8764, 0.7588, 0.4626], ["Si", 0.1751, 0.096, 0.7311], ["N", 0.0375, 0.0567, 0.2072], ["N", 0.2949, 0.2027, 0.479], ["Si", 0.1628, 0.826, 0.4808], ["Si", 0.1314, 0.4127, 0.8125], ["Si", 0.6582, 0.3129, 0.8011], ["O", 0.9833, 0.2009, 0.4767], ["N", 0.6881, 0.1789, 0.6215], ["O", 0.5964, 0.2607, 0.5365], ["N", 0.7196, 0.0012, 0.4522], ["N", 0.368, 0.5059, 0.2975], ["Si", 0.3907, 0.354, 0.5851], ["Si", 0.4589, 0.3376, 0.6887], ["Si", 0.0202, 0.0073, 0.2658], ["O", 0.6994, 0.1857, 0.388], ["Si", 0.257, 0.5526, 0.2801], ["O", 0.8202, 0.4448, 0.279], ["O", 0.6397, 0.6156, 0.8026], ["O", 0.4939, 0.3827, 0.6315], ["O", 0.1909, 0.5945, 0.5948], ["N", 0.2386, 0.4828, 0.7639], ["O", 0.7405, 0.6402, 0.4339], ["O", 0.7897, 0.4405, 0.6731], ["Si", 0.628, 0.1587, 0.563], ["O", 0.8525, 0.7314, 0.5209], ["O", 0.0157, 0.5056, 0.7243], ["O", 0.1158, 0.537, 0.8372], ["N", 0.0112, 0.4359, 0.5247], ["N", 0.4406, 0.1518, 0.3902], ["N", 0.1406, 0.9225, 0.5259], ["Si", 0.0488, 0.1647, 0.8217], ["Si", 0.9405, 0.0293, 0.582], ["N", 0.2523, 0.5074, 0.6762], ["O", 0.0158, 0.7486, 0.4491], ["Si", 0.4099, 0.8083, 0.7611], ["N", 0.4721, 0.4702, 0.5345], ["Si", 0.7777, 0.1009, 0.648], ["Si", 0.7713, 0.5374, 0.314], ["N", 0.5317, 0.2278, 0.6983], ["O", 0.8553, 0.9144, 0.2826], ["O", 0.2425, 0.4201, 0.4835], ["Si", 0.357, 0.2278, 0.4191], ["O", 0.6691, 0.5857, 0.2861], ["O", 0.3629, 0.7745, 0.818], ["N", 0.6695, 0.4299, 0.3629], ["O", 0.2378, 0.8776, 0.3493], ["N", 0.3, 0.6861, 0.2417], ["O", 0.5782, 0.7614, 0.5096], ["O", 0.4937, 0.9691, 0.2449], ["O", 0.7273, 0.2138, 0.7973], ["O", 0.9297, 0.0385, 0.8556], ["Si", 0.08, 0.8409, 0.3295], ["O", 0.7129, 0.9574, 0.3572], ["Si", 0.357, 0.969, 0.3911], ["O", 0.4927, 0.2028, 0.7911], ["N", 0.2787, 0.2581, 0.705], ["H", 0.1256, 0.0776, 0.1889], ["H", 0.1376, 0.667, 0.2208], ["H", 0.7238, 0.3223, 0.2218], ["H", 0.0007, 0.1193, 0.1956], ["H", 0.8734, 0.0652, 0.8747], ["H", 0.2537, 0.3365, 0.8698], ["H", 0.0149, 0.9535, 0.8897], ["H", 0.172, 0.7542, 0.9202]]}, "definitions": "The barrier for holes is the channel's valence edge less the insulator's, and that for electrons is the insulator's conduction edge less the channel's. By our own rule, the glass's valence edge passes over one filled level for every 20 anions, which in oxides usually puts it 0.2 to 0.7 eV under the highest, and with nitrogen can put it further. Its conduction edge passes over up to as many empty levels that are spread over fewer than ten atoms.", "notes_on_the_results": {"caveats": ["The barriers rest on the dipoles of the film's faces, which the potential and the assumed amount of hydrogen set, and the standard errors leave that out. The potential feels no long-range field, and nothing keeps a film unpolarised. So a stack's barriers are for the film's middle, between faces whose own can differ by up to 1 eV in the stacks that count. An insulator that is grown on a sheet may meet it quite differently, and its screening of the sheet's gap isn't included."]}, "run_times": ["r²SCAN and HSE06 on the channel in our DFT code, 2 runs (3 to 12 atoms): 8 to 30 s each on 16 vCPUs (AMD EPYC, Intel Xeon).", "melt, quench and vibrations of the glass with PET-MAD, 6 runs (118 atoms): 2,823 to 2,901 s each on 4 vCPUs (AMD EPYC).", "r²SCAN relaxation of the glass in our DFT code, 6 runs (118 atoms): 81 to 374 s each on 16 vCPUs (AMD EPYC, Intel Xeon).", "levels of the glass in our DFT code, once with HSE06 and twice with dielectric-dependent PBE0, 6 runs (118 atoms): 159 to 203 s each on 16 vCPUs (AMD EPYC).", "melt and quench of the film with PET-MAD, 16 runs (143 atoms): 2,606 to 3,207 s each on 4 vCPUs (AMD EPYC).", "relaxation of the sheet on the film with PET-MAD and D3, 16 runs (179 atoms): 239 to 822 s each on 4 vCPUs (AMD EPYC, Intel Xeon).", "r²SCAN+rVV10 relaxation of the stack in our DFT code, 16 runs (179 atoms): 53 to 170 s each on 16 vCPUs (AMD EPYC, Intel Xeon)."]}